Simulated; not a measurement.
{"formula": "Na3SrEu2Sb3", "space_group": "Amm2", "property": "band gap", "method": {"name": "HSE06, without phonons or spin–orbit coupling", "program": "our DFT code", "known_error": "In our tests on three rock-salt chalcogenides of divalent europium, HSE06's gap was 1 to 1.5 eV narrower than the measured one, and we have no test on its other compounds."}, "notes": ["With divalent europium this gap depends on the code: VASP's is usually about 0.3 eV narrower than our DFT code's.", "HSE06 with spin–orbit coupling isn't set up here for magnets.", "Spin–orbit coupling, which is left out, may change this gap.", "The remaining notes are on the crystal's structure and ground state.", "r²SCAN can make the volume of a compound of divalent Eu 5% too small."], "caution": "The crystal's structure or ground state is in some doubt; see the notes after the results.", "values": {"band_gap_eV": 1.08, "gap_type": "direct", "valence_top_at": "Γ", "conduction_bottom_at": "Γ", "least_direct_gap_eV": 1.08, "band_gap_with_spin_orbit_eV": null}, "structure": {"cell": {"a": 4.808, "b": 14.127, "c": 8.09}, "sites": [["Na", "2a", 0, 0, 0], ["Na", "4d", 0, 0.1207, 0.3628], ["Sr", "2b", 0.5, 0, 0.6631], ["Eu", "4e", 0.5, 0.2088, 0.0351], ["Sb", "2b", 0.5, 0, 0.2379], ["Sb", "4d", 0, 0.1687, 0.744]], "relaxed_in": "r²SCAN+rVV10", "starting_structure": "a calculated one from the Open Quantum Materials Database"}, "ground_state": {"method": "r²SCAN+rVV10", "program": "our DFT code", "energy_above_hull_meV_per_atom": 1, "band_gap_eV": 0.0, "band_gap_with_spin_orbit_eV": 0.0, "magnetic_order": "ferromagnetic", "kind_of_order_is_decided_in_this_method": false}, "notes_on_the_results": {"notes": ["Both edges belong to the majority spin.", "The structure was relaxed as a metal's, since r²SCAN+rVV10 leaves it no gap.", "The remaining notes are on the crystal's structure and ground state.", "The magnetic order is undecided, since the lowest states are too close to rank with confidence.", "r²SCAN puts europium's filled 4f states too high, which often closes a gap, and then makes its magnetic order unreliable. In that functional the crystal's electrons nearly fill whole bands, so the real one may well be a semiconductor.", "Spin–orbit coupling takes the ground state's density of states at the Fermi level from 0.01 to 0.08 per eV per atom.", "r²SCAN+rVV10 can choose the wrong magnetic order in a metal."]}, "run_times": {"this_property": ["Our DFT code, HSE06 single point with band energies (9 atoms, 60 k-points, bands at 3 k-points, spin-polarised): 75 s on 16 vCPUs (Intel Xeon)."]}}